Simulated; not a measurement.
{"material": "I4/mcm Ta₂Si(112) on Fd-3m Ti₂C(111)", "family": "joints between two conductors", "design": {"substrate": "Ti2C", "film": "Ta2Si", "fit": 1}, "method": "One abrupt interface between two stoichiometric slabs in vacuum, at 0 K, with the film strained to the substrate. Indices are on the axes of each space group's standard setting. Each crystal was relaxed beforehand in r²SCAN+rVV10 in VASP. The learned potential PET-MAD ranked its faces and endings, and with D3 chose the arrangement, and but for magnetic metals and some other magnets set the film's thinning and inner displacements and each slab's far face, which DFT holds as they are. r²SCAN+rVV10 in our DFT code (PAW, 480 eV, dipole correction) relaxed up to 6 Å on each side of the interface, and the same atoms of each slab alone, for up to three pairs of endings. The values are those of the pair with the highest work of separation less the cost of its two cuts, which is the potential's less what the bare slabs gain in DFT.", "check_against_measurements": {"summary": "The works were compared with published values for 30 pairs. The 6 pairs of solid elements, whose values rest on estimated surface energies, were 0.27 J/m² off (root mean square), but the 24 of a metal on a carbide, nitride or boride, mostly measured as liquid drops and then raised by 28% (the median by which the solid metals' calculated surface energies exceed their liquids' measured surface tensions), were 1.3 J/m² too high on average, and their differences hardly beat predicting none (1.15 against 1.26 J/m²). The work functions of 41 faces, nearly all of elements, were 0.31 eV off, and 0.11 eV too low on average. Works between other compounds, and the distance, are unchecked. About a fifth of the library was added after this comparison: most of its magnets, ordered alloys and semimetals, every crystal of over 24 atoms, and those with Pr, Nd or a noble gas.", "properties": {"work of separation": {"bar": "missed, with an error in a change of 1.18 J/m², against a bar of 0.45 and 1.44 for predicting no change", "least_change_taken_as_resolved": "1.45 J/m²"}, "contact potential": {"bar": "missed, with an error in a change of 0.41 eV, against a bar of 0.30 and 0.82 for predicting no change", "least_change_taken_as_resolved": "0.45 eV"}}}, "warnings": ["Nothing tests how far the two crystals would react in time, or whether this interface could be grown. Other faces, endings or oxygen contents can give very different values."], "substrate": {"formula": "Ti2C", "space_group": "Fd-3m", "lattice_lengths_A": [8.612, 8.612, 8.612], "face": "(111)", "cells_in_the_ending": 1, "outer_planes_before_relaxing": "C, Ti₄ at 1.3 Å, C₃ at 2.5 Å", "on_the_relaxed_bare_face": "each element's outermost atom lies at a depth of 0.0 Å for C and 1.1 Å for Ti", "bare_work_function_eV": 5.1}, "film": {"formula": "Ta2Si", "space_group": "I4/mcm", "lattice_lengths_A": [6.152, 6.152, 5.042], "face": "(112)", "cells_in_the_ending": 1, "outer_planes_before_relaxing": "Ta, Ta₂Si₂ at 0.7 Å, Ta at 1.4 Å, Ta at 2.2 Å", "on_the_relaxed_bare_face": "each element's outermost atom lies at a depth of 0.0 Å for Ta and 0.0 Å for Si", "note": "The lattice lengths are the unstrained crystal's, and the bare levels the strained film's.", "bare_work_function_eV": 4.18}, "fit": "2 cells of Ta₂Si(112) on 3 of Ti₂C(111), with [3-1-1] along [1-21], in 96.3 Å² and 180 atoms; the film is strained by +5.0% and +4.9% in the plane and −2.8% along its normal", "values": {"work_of_separation_J_per_m2": 4.78, "shortest_distance_across_A": 2.07, "contact_potential_eV": -0.92}, "standard_errors": {"work_of_separation_J_per_m2": 0.06, "contact_potential_eV": 0.11, "shortest_distance_across_A": 0.02}, "definitions": {"work_of_separation_J_per_m2": "The energy to part the interface into two relaxed slabs, with the film still strained.", "shortest_distance_across_A": "The shortest distance between an atom of the substrate and one of the film.", "contact_potential_eV": "The film's work function less the substrate's, on the bare faces that join.", "standard_errors": "Rough allowances for tied endings, a field in a slab, charge in r²SCAN's bands or a semimetal's gap on the k-mesh. They aren't statistical, and leave out the method's own error."}, "search": ["the learned potential PET-MAD, with D3's dispersion, relaxed 96 placings of 6 pairs of endings, and has a work of separation of 5.22 J/m² for this one", "Ti₂C ends, before relaxing and in one cell of its face, in C, Ti₄ at 1.3 Å, C₃ at 2.5 Å", "Ta₂Si ends, before relaxing and in one cell of its face, in Ta, Ta₂Si₂ at 0.7 Å, Ta at 1.4 Å, Ta at 2.2 Å"], "other_endings": ["in the same DFT with Ta₂Si ending in Ta, Ta at 0.8 Å, Ta₂Si₂ at 1.5 Å, Ta at 2.2 Å, which ranks 0.09 J/m² behind: contact potential −1.15 eV and work of separation 4.89 J/m², with a bare work function of 3.95 eV for Ta₂Si and Ta–C nearest across (its joined cell's furthest atom, of Ta, moved 0.71 Å)", "in the same DFT with Ti₂C ending in Ti₄, C₃ at 1.2 Å, Ti₄ at 2.4 Å, which ranks 0.28 J/m² behind: contact potential −0.59 eV and work of separation 4.49 J/m², with a bare work function of 4.77 eV for Ti₂C and Ta–Ti nearest across (its joined cell's furthest atom, of Ta, moved 0.58 Å)", "another pair of endings ties with the first, in this ranking or in the potential's alone, so its values could have come first"], "bonding": "shortest distance across 2.07 Å (Ta–C, the film's atom first); contacts within 1.17 times their covalent radii and 0.7 Å of both atoms' shortest: Ta–C 8.3 per nm² at 2.07–2.33 Å, Si–Ti 8.3 per nm² at 2.67–2.75 Å, Ta–Ti 6.2 per nm² at 2.73–2.81 Å", "structure": {"cell_A": [[0.0, 10.547, 0.0], [-9.134, -5.274, 0.0], [0.0, 0.0, 40.32]], "symbols": "Ti Ti Ti Ti C C C Ti Ti Ti Ti C Ti Ti Ti Ti C C C Ti Ti Ti Ti C Ti Ti Ti Ti C C C Ti Ti Ti Ti C Ti Ti Ti Ti C C C Ti Ti Ti Ti C Ti Ti Ti Ti C C C Ti Ti Ti Ti C Ti Ti Ti Ti C C C Ti Ti Ti Ti C Ti Ti Ti Ti C C C Ti Ti Ti Ti C Ti Ti Ti Ti C C C Ti Ti Ti Ti C Ti Ti Ti Ti C C C Ti Ti Ti Ti C Ta Ta Ta Si Si Ta Ta Ta Ta Si Si Ta Ta Ta Ta Si Si Ta Ta Ta Ta Si Si Ta Ta Ta Ta Si Si Ta Ta Ta Ta Si Si Ta Ta Ta Ta Si Si Ta Ta Ta Ta Si Si Ta Ta Ta Ta Si Si Ta Ta Ta Ta Si Si Ta Ta Ta Ta Si Si Ta Ta Ta Ta Si Si Ta", "substrate_atoms": 108, "positions_from_the_learned_potential_A": [[-1.59, 0.92, 7.46], [-4.51, 0.91, 7.46], [-3.05, 3.45, 7.46], [-6.1, 3.51, 7.5], [-4.57, 2.64, 8.62], [-7.61, 2.64, 8.62], [-3.05, -0.0, 8.62], [-3.05, 1.76, 9.8], [-7.55, 4.36, 9.83], [-4.64, 4.36, 9.83], [-6.09, 1.84, 9.83], [-6.09, 3.52, 11.09], [-4.64, 2.68, 12.34], [-7.54, 2.68, 12.34], [-6.09, 5.19, 12.34], [-6.09, -0.0, 12.4], [-7.61, 4.39, 13.56], [-4.57, 4.39, 13.56], [-6.09, 1.76, 13.56], [-6.09, 3.52, 14.71], [-1.45, 0.84, 14.77], [-4.64, 0.84, 14.77], [-3.04, 3.6, 14.77], [-6.1, -0.0, 16.03], [-7.67, 4.45, 17.28], [-4.48, 4.43, 17.29], [-6.08, 1.67, 17.28], [-3.05, 1.71, 17.34], [-1.56, 0.85, 18.51], [-4.56, 0.84, 18.47], [-3.02, 3.51, 18.48], [-6.12, -0.05, 19.59], [-4.48, 2.6, 19.63], [-1.65, 2.56, 19.72], [-3.08, -0.02, 19.79], [-3.23, 1.58, 21.04], [-4.63, 6.19, 7.46], [-7.55, -4.36, 7.46], [-6.09, -1.83, 7.46], [-0.01, 3.51, 7.5], [-7.62, -2.64, 8.62], [-1.52, 2.64, 8.62], [-6.09, 5.27, 8.62], [-6.09, -3.51, 9.8], [-1.46, 4.36, 9.83], [-7.68, -0.92, 9.83], [-0.0, 1.84, 9.83], [-9.13, -1.76, 11.09], [-7.68, -2.6, 12.34], [-1.45, 2.68, 12.34], [-0.0, 5.19, 12.34], [-0.0, 0.0, 12.4], [-1.52, 4.39, 13.56], [-7.61, -0.88, 13.56], [-0.0, 1.76, 13.56], [-0.0, 3.52, 14.71], [-4.49, 6.11, 14.77], [-7.68, 6.11, 14.77], [-6.09, -1.67, 14.77], [-0.0, 0.0, 16.03], [-1.58, 4.43, 17.31], [-7.57, -0.83, 17.28], [-0.03, 1.69, 17.29], [-6.1, -3.51, 17.3], [-4.55, 6.14, 18.48], [-7.61, -4.35, 18.45], [-6.14, -1.78, 18.45], [-9.11, -5.23, 19.59], [-7.59, -2.65, 19.75], [-4.67, 7.85, 19.62], [-6.09, 5.39, 19.62], [-6.05, 7.01, 20.89], [-7.68, 0.92, 7.46], [-1.46, 6.19, 7.46], [-0.0, 8.72, 7.46], [-3.05, -1.76, 7.5], [-1.53, 7.91, 8.62], [-4.57, -2.64, 8.62], [-0.0, 5.27, 8.62], [-0.0, 7.03, 9.8], [-4.5, -0.91, 9.83], [-1.59, -0.92, 9.83], [-3.05, 7.11, 9.83], [-3.04, 8.79, 11.09], [-1.59, 7.95, 12.34], [-4.49, 7.95, 12.34], [-3.04, -0.08, 12.34], [-3.04, 5.27, 12.4], [-4.57, -0.88, 13.56], [-1.52, -0.88, 13.56], [-3.04, 7.03, 13.56], [-3.04, 8.79, 14.71], [-7.54, 0.84, 14.77], [-1.59, 6.11, 14.77], [0.0, 8.87, 14.77], [-3.03, 5.27, 16.03], [-4.65, -0.86, 17.28], [-1.45, 9.7, 17.28], [-3.03, 6.94, 17.29], [-9.1, 1.78, 17.34], [-7.61, 0.92, 18.51], [-1.5, 6.13, 18.48], [-9.09, 3.53, 18.47], [-3.02, 5.26, 19.73], [-1.45, 7.85, 19.63], [-7.62, 2.67, 19.79], [-9.13, 0.14, 19.72], [-9.08, 2.0, 21.04], [-6.39, -3.34, 32.86], [-1.28, 7.84, 32.43], [-8.95, 5.11, 32.44], [-8.59, 0.58, 32.78], [-6.32, 4.51, 32.79], [-4.11, 5.89, 31.9], [-7.61, 2.64, 31.31], [-7.18, 5.93, 30.53], [-5.68, -2.02, 30.53], [-5.34, 3.96, 30.53], [-7.62, 0.01, 30.52], [-0.7, 9.19, 29.9], [-4.2, 5.94, 29.06], [-8.31, 1.38, 28.41], [-6.88, 3.87, 28.41], [-1.89, 7.27, 28.42], [-8.76, -4.64, 28.42], [-6.47, -3.32, 27.75], [-0.76, 9.25, 26.98], [-4.91, 4.68, 26.3], [-3.47, 7.19, 26.3], [-7.59, 5.29, 26.31], [-0.77, 6.57, 26.32], [-7.6, 2.61, 25.69], [-6.5, -3.28, 24.83], [-1.57, 7.97, 24.24], [-0.08, 0.01, 24.24], [-8.78, 0.64, 24.21], [-6.47, 4.58, 24.2], [-4.14, 5.91, 23.41], [-7.67, 2.56, 22.83], [-7.29, 5.96, 22.18], [-5.76, -1.94, 22.18], [-5.45, 3.94, 21.83], [-7.6, -0.1, 21.9], [-0.72, 9.21, 21.89], [-1.82, 4.57, 32.86], [-5.84, -0.07, 32.43], [-4.38, 2.48, 32.44], [-4.02, -2.06, 32.78], [-1.75, 1.88, 32.79], [-8.68, -2.02, 31.9], [-3.04, 0.0, 31.31], [-2.61, 3.29, 30.53], [-1.12, 5.89, 30.53], [-0.77, 1.32, 30.53], [-3.05, 7.92, 30.52], [-5.27, 1.28, 29.9], [-8.76, -1.97, 29.06], [-3.75, -1.25, 28.41], [-2.31, 1.23, 28.41], [-6.46, -0.64, 28.42], [-4.19, 3.27, 28.42], [-1.9, 4.59, 27.75], [-5.32, 1.34, 26.98], [-0.33, 2.04, 26.3], [-8.02, -0.73, 26.3], [-3.03, 2.66, 26.32], [-5.33, -1.35, 26.32], [-3.02, 0.0, 25.69], [-1.98, 4.66, 24.86], [-6.14, 0.07, 24.24], [-4.64, 2.65, 24.24], [-4.16, -1.96, 24.2], [-1.89, 2.01, 24.21], [-8.7, -2.01, 23.44], [-3.0, 0.09, 22.82], [-2.8, 3.31, 22.18], [-1.23, 6.04, 22.18], [-0.66, 1.36, 21.9], [-3.09, 8.02, 21.83], [-5.29, 1.29, 21.89]], "relaxed_positions_A": [[-1.59, 0.92, 7.46], [-4.51, 0.91, 7.46], [-3.05, 3.45, 7.46], [-6.1, 3.51, 7.5], [-4.57, 2.64, 8.62], [-7.61, 2.64, 8.62], [-3.05, -0.0, 8.62], [-3.05, 1.76, 9.8], [-7.55, 4.36, 9.83], [-4.64, 4.36, 9.83], [-6.09, 1.84, 9.83], [-6.09, 3.52, 11.09], [-4.64, 2.68, 12.34], [-7.54, 2.68, 12.34], [-6.09, 5.19, 12.34], [-6.09, 0.0, 12.4], [-7.61, 4.39, 13.56], [-4.57, 4.39, 13.56], [-6.09, 1.76, 13.56], [-6.09, 3.52, 14.71], [-1.45, 0.84, 14.77], [-4.64, 0.84, 14.77], [-3.04, 3.6, 14.77], [-6.1, -0.0, 16.04], [-7.68, 4.45, 17.3], [-4.48, 4.43, 17.31], [-6.09, 1.67, 17.3], [-3.06, 1.73, 17.37], [-1.57, 0.86, 18.53], [-4.56, 0.85, 18.5], [-3.03, 3.51, 18.51], [-6.13, -0.03, 19.63], [-4.49, 2.59, 19.68], [-1.65, 2.56, 19.76], [-3.08, 0.0, 19.8], [-3.25, 1.58, 21.08], [-4.63, 6.19, 7.46], [-7.55, -4.36, 7.46], [-6.09, -1.83, 7.46], [-0.01, 3.51, 7.5], [-7.62, -2.64, 8.62], [-1.52, 2.64, 8.62], [-6.09, 5.27, 8.62], [-6.09, -3.51, 9.8], [-1.46, 4.36, 9.83], [-7.68, -0.92, 9.83], [-0.0, 1.84, 9.83], [-9.13, -1.76, 11.09], [-7.68, -2.6, 12.34], [-1.45, 2.68, 12.34], [0.0, 5.19, 12.34], [0.0, 0.0, 12.4], [-1.52, 4.39, 13.56], [-7.61, -0.88, 13.56], [0.0, 1.76, 13.56], [0.0, 3.52, 14.71], [-4.49, 6.11, 14.77], [-7.68, 6.11, 14.77], [-6.09, -1.67, 14.77], [-0.0, 0.01, 16.04], [-1.59, 4.43, 17.31], [-7.57, -0.82, 17.3], [-0.03, 1.69, 17.3], [-6.1, -3.51, 17.34], [-4.56, 6.15, 18.51], [-7.62, -4.35, 18.48], [-6.13, -1.78, 18.48], [-9.13, -5.23, 19.63], [-7.58, -2.66, 19.77], [-4.66, 7.86, 19.67], [-6.09, 5.38, 19.67], [-6.06, 7.01, 20.92], [-7.68, 0.92, 7.46], [-1.46, 6.19, 7.46], [-0.0, 8.72, 7.46], [-3.05, -1.76, 7.5], [-1.53, 7.91, 8.62], [-4.57, -2.64, 8.62], [-0.0, 5.27, 8.62], [-0.0, 7.03, 9.8], [-4.5, -0.91, 9.83], [-1.59, -0.92, 9.83], [-3.05, 7.11, 9.83], [-3.04, 8.79, 11.09], [-1.59, 7.95, 12.34], [-4.49, 7.95, 12.34], [-3.04, -0.08, 12.34], [-3.04, 5.27, 12.4], [-4.57, -0.88, 13.56], [-1.52, -0.88, 13.56], [-3.04, 7.03, 13.56], [-3.04, 8.79, 14.71], [-7.54, 0.84, 14.77], [-1.59, 6.11, 14.77], [0.0, 8.87, 14.77], [-3.04, 5.27, 16.04], [-4.65, -0.85, 17.3], [-1.45, 9.71, 17.3], [-3.03, 6.94, 17.31], [-9.12, 1.78, 17.37], [-7.62, 0.93, 18.53], [-1.51, 6.14, 18.51], [-9.1, 3.53, 18.5], [-3.01, 5.25, 19.73], [-1.44, 7.86, 19.68], [-7.63, 2.66, 19.81], [-9.13, 0.14, 19.76], [-9.08, 2.02, 21.08], [-6.37, -3.35, 32.94], [-1.25, 7.83, 32.5], [-8.92, 5.1, 32.52], [-8.57, 0.57, 32.86], [-6.3, 4.5, 32.87], [-4.09, 5.88, 31.97], [-7.59, 2.63, 31.39], [-7.15, 5.92, 30.61], [-5.66, -2.04, 30.6], [-5.31, 3.95, 30.6], [-7.6, -0.0, 30.6], [-0.67, 9.18, 29.98], [-4.17, 5.93, 29.14], [-8.29, 1.37, 28.49], [-6.85, 3.86, 28.49], [-1.86, 7.26, 28.49], [-8.74, -4.65, 28.5], [-6.45, -3.33, 27.83], [-0.73, 9.24, 27.06], [-4.91, 4.63, 26.38], [-3.43, 7.22, 26.37], [-7.57, 5.27, 26.37], [-0.75, 6.56, 26.39], [-7.6, 2.6, 25.73], [-6.45, -3.31, 24.88], [-1.57, 7.94, 24.29], [-0.05, 0.03, 24.28], [-8.77, 0.65, 24.26], [-6.48, 4.56, 24.25], [-4.15, 5.91, 23.55], [-7.65, 2.55, 22.84], [-7.25, 5.94, 22.23], [-5.72, -1.96, 22.23], [-5.4, 3.96, 21.89], [-7.59, -0.15, 21.92], [-0.74, 9.21, 21.95], [-1.8, 4.56, 32.94], [-5.82, -0.08, 32.5], [-4.36, 2.46, 32.52], [-4.0, -2.07, 32.86], [-1.73, 1.86, 32.87], [-8.66, -2.03, 31.97], [-3.02, -0.01, 31.39], [-2.58, 3.28, 30.61], [-1.09, 5.87, 30.6], [-0.75, 1.31, 30.6], [-3.03, 7.91, 30.6], [-5.24, 1.27, 29.98], [-8.74, -1.98, 29.14], [-3.72, -1.27, 28.49], [-2.29, 1.22, 28.49], [-6.43, -0.65, 28.49], [-4.17, 3.26, 28.5], [-1.88, 4.58, 27.83], [-5.3, 1.33, 27.06], [-0.33, 1.99, 26.37], [-7.99, -0.71, 26.37], [-3.01, 2.64, 26.38], [-5.31, -1.35, 26.38], [-3.01, 0.01, 25.73], [-1.93, 4.63, 24.94], [-6.15, 0.03, 24.28], [-4.62, 2.67, 24.28], [-4.14, -1.94, 24.25], [-1.9, 1.99, 24.26], [-8.75, -1.98, 23.52], [-2.99, 0.08, 22.84], [-2.77, 3.3, 22.23], [-1.2, 6.03, 22.23], [-0.62, 1.38, 21.92], [-3.09, 7.97, 21.89], [-5.3, 1.32, 21.95]], "largest_force_eV_per_A": 0.034}, "run_times": ["structure search with the learned potential PET-MAD and D3 (180 atoms): 650 s on 16 vCPUs (AMD EPYC).", "r²SCAN+rVV10 relaxation of a slab in our DFT code, 7 runs (72 to 180 atoms): 52 to 465 s each on 16 vCPUs (AMD EPYC, Intel Xeon).", "r²SCAN+rVV10 single point of a slab in our DFT code, 3 runs (180 atoms): 248 to 365 s each on 60 vCPUs (AMD EPYC, Intel Xeon).", "r²SCAN+rVV10 single point of a slab in our DFT code, 4 runs (72 to 108 atoms): 54 to 189 s each on 16 vCPUs (AMD EPYC)."]}